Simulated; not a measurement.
{"subject": "A step of wet etching: the B–O bond of BF₂–OSi(OH)₃, attacked in water by HF with H₃O⁺, with 3 further water molecules", "context": "The cluster is a free molecule that stands for one site of borosilicate glass, with no lattice to hold it. The etchant is met in acidified HF. Clusters and etchants are crossed systematically, so this needn't be a workable etch, and one step's rate isn't a film's etch rate.", "cluster_smiles": "O[Si](O)(O)[O:2][B:1](F)F", "etchant_smiles": "[FH:3].[OH3+]", "numbered_atoms": "1 is the centre, 2 leaves it, and 3 or an atom like it attacks. Protons on N, O, S and halogens are free to move, so the names are of the starting forms.", "total_charge": 1, "method": {"search": "A learned potential (OrbMol-v2), with a correction for the solvent that we fitted to DFT, searched at random for the complexes, intermediates and saddles, with protons passing directly or by way of the other molecules. It kept only paths on which the named etchant breaks the named bond, though a water may bind the centre too, and which leave the cluster's other bonds whole. So an attack by another of the molecules, on another bond or on a capping group may be faster. Most of that search ran on a quicker network that we taught to copy the potential, which then refined the lowest. All structures are closed shells, so no path by way of radicals, or of the solid's own electrons and holes, was searched.", "structures_and_vibrations": "B3LYP-D4 in PySCF, in a C-PCM continuum of water with SMD's radii (but at least 2 Å for metals), then converged the lowest candidates, followed each saddle downhill to both its ends by relaxations in short steps, and gave the vibrations, by differences of its forces. Its basis is def2-SVP on H to F, and def2-TZVP on heavier atoms without the main groups' f functions, with diffuse functions on N, chalcogens and halogens. Every structure, vibration and energy here is from DFT or beyond. ", "energies": "Final energies are single points by PySCF, in the def2-TZVPD basis with density fitting, in SMD's continuum of water at 25 °C, with SMD18's radii for Br and I and at least 2 Å for each metal. Elements past Kr have def2's scalar-relativistic core potentials, and there is no other relativity, no spin–orbit coupling and no counterpoise correction. The second continuum is C-PCM, with 1.2 times the van der Waals radii (1.32 Å for H, and at least 2.4 Å for metals) and no surface tensions. The values in a vacuum are on the same structures. There most ions with two or more negative charges don't bind their last electrons, which only the basis holds in. CCSD(T) is a composite estimate of its basis limit in a vacuum, with ωB97M-V's solvation energy added: Hartree–Fock in quadruple zeta, MP2's correlation extrapolated from triple and quadruple zeta (both by PySCF), and Psi4's DLPNO-CCSD(T) less its local MP2 in triple zeta, with its normal cut-offs, but for a tight one on pairs and looser ones on triples. The bases are jun-cc-pV(n+d)Z for H, B to F and Al to Cl, cc-pwCVnZ for the d block, and aug-cc-pwCVnZ less its highest diffuse shell for the heavier p block, with core potentials from Cu on. The d block's outer cores and the heavier p block's d shells are correlated, and other cores are frozen. On 14 small reactions of ours, the local approximation was 0.014 eV (0.6% of their mean size) from canonical CCSD(T) on average, and at most 0.04 eV (3%), and bound every complex a little too weakly.", "charges_and_bond_orders": "Charges, Wiberg's bond orders (both in intrinsic atomic orbitals) and frontier levels are ωB97M-V's in SMD. Atoms are numbered by their lines in that point's own structure, and angles are in degrees.", "free_energies": "A free energy adds to each method's energy the zero-point and thermal terms of a rigid rotor and harmonic oscillator, with Grimme's free-rotor entropy for soft modes, at 1 mol/L. Each state is the lowest arrangement that was found for it, with no symmetry number or entropy of conformers, so values are for one bond. Changes of conformer and of hydrogen bonds, the moves of protons away from an intermediate's centre or within the reactants' and products' complexes, and a metal's uptake of water are all taken to be fast.", "barriers_and_rates": "The barrier is the largest rise in free energy along the path, from the separate reactants, their complex, or any intermediate that is reached before that rise's top. B3LYP-D4, with estimated thermal terms, judges which minima off the path are so reached. But where such a minimum seemed deep enough to raise the barrier, and its way in lay within about 30 kJ/mol of that top, ωB97M-V at 25 °C settles it for all methods. Every method's barrier is along the path that is lowest by ωB97M-V, which needn't be its own lowest. Rates are Eyring's, with no tunnelling or recrossing. The continuum is that of pure water at 25 °C at every temperature, which is a rough stand-in for a hot or concentrated bath, and its own entropy is counted in the energy. Bringing molecules together costs a gas's entropy here, so a barrier from the separate reactants probably grows too fast with temperature, by roughly 15 kJ/mol in 100 K, and these rates give no reliable activation energy."}, "known_errors": "These calculations missed their check against measurements, in every method. On 31 measured rates of molecules in water, ωB97M-V's barriers are 13 kJ/mol (17%) off on average, which is over a hundredfold in rate. It orders 49 of 53 clearly different pairs of molecules' rates rightly, but its differences are about as far off as the measured ones are large. Against 19 etch rates of Si, Ge and their compounds, each taken as one site's barrier, it's 27 kJ/mol (30%) off, and orders only 16 of 21 clear pairs rightly, so it doesn't predict selectivities. Its 22 activation energies are 30 kJ/mol (51%) too low on average. No molecule tested an oxidation, fluoride's attack on Si, or any bond of Si or Ge but Si–O, and nothing tested HfO₂, ZrO₂, a low-k film or any III–V compound but AlN. For four reactions of fluoroborates, ωB97M-V's barriers are 16 kJ/mol (17%) off on average. In our own tests, three new searches in place of the one, with an earlier and less thorough way of following them up, moved 102 barriers by 4 kJ/mol (6%) on average, 13 of them by over 10, and by at most 26. Converging and vibrating the structures again in a triple-zeta basis on every atom moved 21 smaller cases' barriers by 1.2 kJ/mol (1.4%) on average, and by at most 4. The forces leave out the grid's response. Adding it, on a finer grid, moved 34 structures' free energies by 0.3 kJ/mol on average (0.4% of a typical barrier), and by at most 3.", "separate_reactants": {"about": "The zero of every level is the cluster alone at 1 mol/L, and the etchant together with its waters at 1 mol/L, each in the continuum. That leaves out the coming together of HF and H₃O⁺ from a dilute bath, whose free energy is +21 kJ/mol by ωB97M-V at 1 mol/L, from three waters round each.", "cluster": {"centre": "B6", "centre's_charge": 1.18, "centre's_neighbours": [{"atoms": "B6–O5", "group": "O(Si), which leaves", "length_ang": 1.337, "bond_order": 1.03, "charge": -0.87, "hydrogen_bonds_accepted": 0}, {"atoms": "B6–F7", "group": "F", "length_ang": 1.334, "bond_order": 0.87, "charge": -0.44, "hydrogen_bonds_accepted": 0, "angle_from_the_leaving_atom": 121}, {"atoms": "B6–F8", "group": "F", "length_ang": 1.338, "bond_order": 0.86, "charge": -0.44, "hydrogen_bonds_accepted": 0, "angle_from_the_leaving_atom": 123}], "highest_filled_eV": -11.896, "lowest_empty_eV": 0.485}, "etchant_with_its_waters": {"molecules": "HF + H₃O⁺ + 3 H₂O", "highest_filled_eV": -12.274, "imaginary_modes_counted_as_real_per_cm": ["30i"]}}, "mechanism": "associative: the centre takes a new group, and the bond breaks afterwards", "lowest_path_found": [{"point": "the reactants' complex", "molecules": "BSiH₃O₄F₂ + HF + H₃O⁺ + 3 H₂O", "free_energy_at_25_C_kJ_per_mol": {"ωB97M-V": 21.4, "PBE0-D3(BJ)": 18.5, "r²SCAN-D4": 19.0, "LC-ωPBE-D3(BJ)": 23.2, "ωB97M-V in C-PCM": 31.5}, "energy_without_thermal_terms_by_ωB97M-V_kJ_per_mol": -46.2, "centre": "B6", "centre's_charge": 1.16, "centre's_neighbours": [{"atoms": "B6–O5", "group": "O(Si), which leaves", "length_ang": 1.337, "bond_order": 1.04, "charge": -0.87, "hydrogen_bonds_accepted": 0}, {"atoms": "B6–F7", "group": "F", "length_ang": 1.334, "bond_order": 0.87, "charge": -0.43, "hydrogen_bonds_accepted": 0, "angle_from_the_leaving_atom": 121}, {"atoms": "B6–F8", "group": "F", "length_ang": 1.337, "bond_order": 0.86, "charge": -0.43, "hydrogen_bonds_accepted": 0, "angle_from_the_leaving_atom": 123}]}, {"point": "saddle 1", "what": "Between the two ends of its descents, B6–F9 forms and H17 moves from F9 to O13.", "unstable_mode_per_cm": "46i", "that_mode_mostly_changes": ["B6–F9"], "free_energy_at_25_C_kJ_per_mol": {"ωB97M-V": 23.6, "PBE0-D3(BJ)": 26.2, "r²SCAN-D4": 21.3, "LC-ωPBE-D3(BJ)": 30.1, "ωB97M-V in C-PCM": 28.6}, "energy_without_thermal_terms_by_ωB97M-V_kJ_per_mol": -46.9, "centre": "B6", "centre's_charge": 1.12, "centre's_neighbours": [{"atoms": "B6–O5", "group": "O(Si), which leaves", "length_ang": 1.347, "bond_order": 0.99, "charge": -0.88, "hydrogen_bonds_accepted": 0}, {"atoms": "B6–F7", "group": "F", "length_ang": 1.34, "bond_order": 0.85, "charge": -0.44, "hydrogen_bonds_accepted": 0, "angle_from_the_leaving_atom": 123}, {"atoms": "B6–F8", "group": "F", "length_ang": 1.339, "bond_order": 0.85, "charge": -0.44, "hydrogen_bonds_accepted": 0, "angle_from_the_leaving_atom": 120}, {"atoms": "B6–F9", "group": "FH", "length_ang": 2.301, "bond_order": 0.13, "charge": -0.53, "hydrogen_bonds_accepted": 1, "angle_from_the_leaving_atom": 98}], "other_changing_bonds": [{"atoms": "F9–H17", "length_ang": 1.081, "bond_order": 0.47}, {"atoms": "O13–H17", "length_ang": 1.283, "bond_order": 0.35}]}, {"point": "intermediate 1", "what": "an adduct", "molecules": "BSiH₃O₄F₃⁻ + 2 H₃O⁺ + 2 H₂O", "free_energy_at_25_C_kJ_per_mol": {"ωB97M-V": -25.7, "PBE0-D3(BJ)": -24.2, "r²SCAN-D4": -26.4, "LC-ωPBE-D3(BJ)": -21.2, "ωB97M-V in C-PCM": -6.1}, "energy_without_thermal_terms_by_ωB97M-V_kJ_per_mol": -108.4, "centre": "B6", "centre's_charge": 1.07, "centre's_neighbours": [{"atoms": "B6–O5", "group": "O(Si), which leaves", "length_ang": 1.429, "bond_order": 0.8, "charge": -0.92, "hydrogen_bonds_accepted": 0}, {"atoms": "B6–F7", "group": "F", "length_ang": 1.429, "bond_order": 0.69, "charge": -0.5, "hydrogen_bonds_accepted": 1, "angle_from_the_leaving_atom": 112}, {"atoms": "B6–F8", "group": "F", "length_ang": 1.402, "bond_order": 0.73, "charge": -0.51, "hydrogen_bonds_accepted": 0, "angle_from_the_leaving_atom": 111}, {"atoms": "B6–F9", "group": "F", "length_ang": 1.447, "bond_order": 0.66, "charge": -0.49, "hydrogen_bonds_accepted": 1, "angle_from_the_leaving_atom": 111}]}, {"point": "saddle 2", "what": "Between the two ends of its descents, H18 moves from O12 to O5.", "unstable_mode_per_cm": "454i", "that_mode_mostly_changes": ["O5–H18", "O12–H18"], "free_energy_at_25_C_kJ_per_mol": {"ωB97M-V": -19.6, "PBE0-D3(BJ)": -17.9, "r²SCAN-D4": -23.0, "LC-ωPBE-D3(BJ)": -18.3, "ωB97M-V in C-PCM": -1.9}, "energy_without_thermal_terms_by_ωB97M-V_kJ_per_mol": -90.3, "centre": "B6", "centre's_charge": 1.08, "centre's_neighbours": [{"atoms": "B6–O5", "group": "O(Si), which leaves", "length_ang": 1.495, "bond_order": 0.67, "charge": -0.83, "hydrogen_bonds_accepted": 1}, {"atoms": "B6–F7", "group": "F", "length_ang": 1.397, "bond_order": 0.74, "charge": -0.5, "hydrogen_bonds_accepted": 0, "angle_from_the_leaving_atom": 109}, {"atoms": "B6–F8", "group": "F", "length_ang": 1.39, "bond_order": 0.76, "charge": -0.5, "hydrogen_bonds_accepted": 0, "angle_from_the_leaving_atom": 109}, {"atoms": "B6–F9", "group": "F", "length_ang": 1.425, "bond_order": 0.69, "charge": -0.48, "hydrogen_bonds_accepted": 1, "angle_from_the_leaving_atom": 108}], "other_changing_bonds": [{"atoms": "O5–H18", "length_ang": 1.237, "bond_order": 0.37}, {"atoms": "O12–H18", "length_ang": 1.184, "bond_order": 0.44}]}, {"point": "intermediate 2", "what": "an adduct", "molecules": "BSiH₄O₄F₃ + H₃O⁺ + 3 H₂O", "free_energy_at_25_C_kJ_per_mol": {"ωB97M-V": -23.0, "PBE0-D3(BJ)": -18.5, "r²SCAN-D4": -20.8, "LC-ωPBE-D3(BJ)": -19.1, "ωB97M-V in C-PCM": -6.9}, "energy_without_thermal_terms_by_ωB97M-V_kJ_per_mol": -102.5, "centre": "B6", "centre's_charge": 1.1, "centre's_neighbours": [{"atoms": "B6–O5", "group": "OH(Si), which leaves", "length_ang": 1.531, "bond_order": 0.6, "charge": -0.76, "hydrogen_bonds_accepted": 0}, {"atoms": "B6–F7", "group": "F", "length_ang": 1.403, "bond_order": 0.73, "charge": -0.49, "hydrogen_bonds_accepted": 1, "angle_from_the_leaving_atom": 108}, {"atoms": "B6–F8", "group": "F", "length_ang": 1.39, "bond_order": 0.75, "charge": -0.49, "hydrogen_bonds_accepted": 0, "angle_from_the_leaving_atom": 106}, {"atoms": "B6–F9", "group": "F", "length_ang": 1.385, "bond_order": 0.77, "charge": -0.49, "hydrogen_bonds_accepted": 0, "angle_from_the_leaving_atom": 108}]}, {"point": "held point 1", "what": "No clearly lower saddle was found for this part, in which B6–O5 breaks. So B3LYP-D4 held that bond at a series of lengths, and relaxed each structure from its neighbour, starting from an arrangement that the learned potential had searched for. This is that scan's highest point.", "scan's_lengths_ang": [1.53, 1.61, 1.76, 1.93, 2.1, 2.27, 2.43, 2.59, 2.75, 2.91, 3.08, 3.24], "scan's_B3LYP-D4_energies_above_a_minimum_with_the_bond_whole_kJ_per_mol": [4.4, 7.4, 21.9, 39.1, 51.2, 59.4, 65.3, 69.8, 73.7, 77.4, 79.4, 81.5], "free_energy_at_25_C_kJ_per_mol": {"ωB97M-V": 39.5, "PBE0-D3(BJ)": 42.0, "r²SCAN-D4": 41.8, "LC-ωPBE-D3(BJ)": 45.7, "ωB97M-V in C-PCM": 46.1}, "energy_without_thermal_terms_by_ωB97M-V_kJ_per_mol": -26.6, "centre": "B6", "centre's_charge": 1.26, "centre's_neighbours": [{"atoms": "B6–O5", "group": "OH(Si), which leaves", "length_ang": 3.236, "bond_order": 0, "charge": -0.92, "hydrogen_bonds_accepted": 0}, {"atoms": "B6–F7", "group": "F", "length_ang": 1.319, "bond_order": 0.89, "charge": -0.42, "hydrogen_bonds_accepted": 0, "angle_from_the_leaving_atom": 90}, {"atoms": "B6–F8", "group": "F", "length_ang": 1.318, "bond_order": 0.89, "charge": -0.42, "hydrogen_bonds_accepted": 0, "angle_from_the_leaving_atom": 95}, {"atoms": "B6–F9", "group": "F", "length_ang": 1.319, "bond_order": 0.9, "charge": -0.42, "hydrogen_bonds_accepted": 0, "angle_from_the_leaving_atom": 86}]}, {"point": "the products' complex", "molecules": "SiH₄O₄ + BH₂OF₃ + H₃O⁺ + 2 H₂O", "free_energy_at_25_C_kJ_per_mol": {"ωB97M-V": -24.9, "PBE0-D3(BJ)": -23.1, "r²SCAN-D4": -23.2, "LC-ωPBE-D3(BJ)": -22.2, "ωB97M-V in C-PCM": -11.2}, "energy_without_thermal_terms_by_ωB97M-V_kJ_per_mol": -106.8, "centre": "B6", "centre's_charge": 1.12, "centre's_neighbours": [{"atoms": "B6–O5", "group": "OH(Si), which leaves", "length_ang": 6.256, "bond_order": 0, "charge": -0.91, "hydrogen_bonds_accepted": 0}, {"atoms": "B6–F7", "group": "F", "length_ang": 1.388, "bond_order": 0.75, "charge": -0.51, "hydrogen_bonds_accepted": 0}, {"atoms": "B6–F8", "group": "F", "length_ang": 1.414, "bond_order": 0.71, "charge": -0.5, "hydrogen_bonds_accepted": 1}, {"atoms": "B6–F9", "group": "F", "length_ang": 1.389, "bond_order": 0.76, "charge": -0.5, "hydrogen_bonds_accepted": 0}, {"atoms": "B6–O13", "group": "OH₂", "length_ang": 1.515, "bond_order": 0.62, "charge": -0.61, "hydrogen_bonds_accepted": 0}]}], "barrier": {"at_25_C_kJ_per_mol": {"ωB97M-V": 65.2, "PBE0-D3(BJ)": 66.3, "r²SCAN-D4": 68.2, "LC-ωPBE-D3(BJ)": 66.9, "ωB97M-V in C-PCM": 53.1}, "range_over_the_methods_kJ_per_mol": 15.1, "that_range_as_percent_of_ωB97M-V's_barrier": 23, "by_ωB97M-V_it_runs": "from intermediate 1 to held point 1", "its_parts_by_ωB97M-V_kJ_per_mol": {"energy_in_a_vacuum": 14.6, "the_continuum": 67.2, "zero_point_energy": -11.5, "thermal_enthalpy": 4.7, "minus_T_times_entropy": -9.8}, "the_same_rise_by_the_structures'_B3LYP-D4_kJ_per_mol": 79.1}, "rates": [{"celsius": 25, "barrier_by_ωB97M-V_kJ_per_mol": 65.2, "log10_of_the_rate_per_second_with_1_mol_per_L_of_etchant_with_its_parts_together": {"ωB97M-V": 1.4, "PBE0-D3(BJ)": 1.2, "r²SCAN-D4": 0.8, "LC-ωPBE-D3(BJ)": 1.1, "ωB97M-V in C-PCM": 3.5}}, {"celsius": 80, "barrier_by_ωB97M-V_kJ_per_mol": 64.0, "log10_of_the_rate_per_second_with_1_mol_per_L_of_etchant_with_its_parts_together": {"ωB97M-V": 3.4, "PBE0-D3(BJ)": 3.2, "r²SCAN-D4": 3.0, "LC-ωPBE-D3(BJ)": 3.1, "ωB97M-V in C-PCM": 4.6}}], "net_reaction": {"about": "That bond's reaction with the neutral reagent, between separate molecules in the continuum with no explicit water, each at 1 mol/L but for water, which is pure. Against eight measured equilibria, ωB97M-V's net reactions are 28 kJ/mol (109%) too favourable for the four in which HF replaces a borate's OH, and 6 (47%) off on average for the rest. Against the NBS tables (Wagman et al., J. Phys. Chem. Ref. Data 11, Suppl. 2, 1982), ωB97M-V in SMD hydrates a lone HF 14 kJ/mol (43%) too weakly, and a water 4 kJ/mol (16%) too strongly, which by itself makes the side with HF too high.", "smiles": "F + O[Si](O)(O)OB(F)F >> FB(F)F + O[Si](O)(O)O", "free_energy_at_25_C_kJ_per_mol": {"ωB97M-V": -12.2, "PBE0-D3(BJ)": -12.0, "r²SCAN-D4": -15.0, "LC-ωPBE-D3(BJ)": -10.8, "CCSD(T)": -12.9, "ωB97M-V in C-PCM": -6.5}, "energy_without_thermal_terms_by_ωB97M-V_kJ_per_mol": -4.2}, "other_saddles_or_held_points": {"about": "These are the structures' own B3LYP-D4 energies, with no thermal terms, above the reactants' complex. None is on the paths above.", "list": [{"between": ["the products' complex", "intermediate 1"], "is_a_saddle": false, "energy_kJ_per_mol": 38.3, "changing_bonds_ang": ["O–B 3.10"]}]}, "starts_in_the_search": 8333, "doubts": ["Some of these results are doubtful; see the notes after them."], "series": ["B–OSi(OH)₃, with OH or F on the centre, in which what changes is the number of F groups on the centre", "BF₂–OSi(OH)₃ with each etchant"], "structures_ang": {"the separate cluster": ["O -1.781 0.660 1.053", "Si -0.411 -0.077 0.591", "O 0.725 0.113 1.736", "O -0.546 -1.670 0.285", "O -0.028 0.740 -0.793", "B 0.957 0.749 -1.697", "F 0.916 1.581 -2.739", "F 2.023 -0.056 -1.617", "H -2.229 0.372 1.863", "H 1.533 -0.423 1.716", "H -1.158 -1.988 -0.396"], "the reactants' complex": ["O 0.283 2.110 -0.995", "Si 1.470 1.406 -0.159", "O 2.826 2.135 -0.677", "O 1.504 -0.221 -0.292", "O 1.346 1.671 1.472", "B 0.454 1.464 2.445", "F 0.746 1.769 3.711", "F -0.763 0.955 2.220", "F -1.404 -2.325 1.271", "O -2.283 1.264 -0.646", "O -1.913 -1.278 -0.990", "O 0.299 -1.444 -2.365", "O 0.900 -1.962 1.655", "H -0.656 1.828 -0.873", "H 3.689 1.846 -0.347", "H 1.160 -0.658 -1.114", "H -1.074 -1.367 -1.555", "H -2.926 1.647 -1.266", "H -2.614 1.483 0.241", "H 1.066 -1.568 2.527", "H -1.730 -1.700 -0.089", "H -2.087 -0.284 -0.845", "H 0.280 -0.976 -3.217", "H -0.357 -2.154 1.480", "H 1.193 -1.291 0.979", "H 0.591 -2.349 -2.568"], "saddle 1": ["O 3.760 -0.834 0.254", "Si 2.262 -0.298 -0.055", "O 2.146 0.311 -1.549", "O 1.233 -1.578 0.030", "O 1.818 0.795 1.087", "B 1.454 2.083 1.232", "F 1.691 3.011 0.295", "F 1.071 2.529 2.435", "F -0.719 1.866 0.506", "O -0.499 0.959 -2.012", "O -2.974 -1.555 0.212", "O -0.971 -1.494 -1.437", "O -1.602 0.134 1.850", "H 4.472 -0.213 0.469", "H 1.264 0.623 -1.861", "H 1.153 -2.092 0.850", "H -1.127 1.067 1.108", "H -0.156 -1.637 -0.865", "H -0.700 1.453 -1.184", "H -0.899 1.448 -2.747", "H -3.803 -1.188 -0.139", "H -3.204 -2.431 0.568", "H -1.783 -1.558 -0.827", "H -0.898 -0.521 -1.754", "H -0.867 -0.375 2.232", "H -2.124 -0.507 1.301"], "intermediate 1": ["O -1.017 -1.560 1.035", "Si -2.006 -0.819 -0.066", "O -3.475 -1.526 -0.073", "O -1.224 -1.183 -1.465", "O -2.182 0.749 0.204", "B -1.433 1.945 0.429", "F -0.536 1.811 1.533", "F -2.292 3.024 0.678", "F -0.634 2.280 -0.730", "O 2.055 0.936 1.454", "O 1.578 -1.557 0.878", "O 1.478 -1.148 -1.691", "O 1.796 1.328 -1.094", "H -1.306 -1.595 1.961", "H -4.247 -1.018 0.220", "H 0.497 -1.259 -1.772", "H -1.648 -0.944 -2.304", "H 2.733 1.281 2.058", "H 1.844 -0.635 1.209", "H 1.194 1.325 1.719", "H 1.700 -1.527 -0.126", "H 0.571 -1.612 1.001", "H 1.716 0.366 -1.441", "H 1.899 -1.616 -2.430", "H 0.875 1.707 -1.071", "H 2.060 1.246 -0.116"], "saddle 2": ["O 0.456 1.212 -1.700", "Si -0.069 -0.314 -1.703", "O 1.199 -1.336 -1.548", "O -0.818 -0.693 -3.091", "O -1.101 -0.473 -0.397", "B -1.437 -1.724 0.348", "F -1.088 -2.831 -0.430", "F -2.793 -1.724 0.656", "F -0.682 -1.739 1.557", "O 0.620 2.255 0.821", "O 3.030 -0.947 0.473", "O -2.146 1.475 0.590", "O 1.297 0.037 1.987", "H 0.615 1.667 -0.837", "H 1.041 -2.291 -1.624", "H -1.657 -0.266 -3.326", "H 0.527 -0.577 1.892", "H -1.649 0.523 0.091", "H -0.326 2.438 0.975", "H 1.102 3.061 1.064", "H 3.725 -0.318 0.220", "H 2.496 -1.104 -0.341", "H -2.787 1.883 -0.022", "H -2.647 1.209 1.384", "H 1.025 0.931 1.584", "H 2.067 -0.355 1.378"], "intermediate 2": ["O 0.044 1.426 -1.674", "Si 1.322 0.889 -0.845", "O 2.615 1.843 -1.032", "O 1.806 -0.611 -1.174", "O 0.878 0.862 0.809", "B 0.405 2.043 1.662", "F -0.979 1.916 1.853", "F 0.707 3.192 0.938", "F 1.072 1.993 2.874", "O -2.236 0.689 -0.356", "O -1.513 -1.751 0.056", "O -0.079 -2.386 -2.013", "O 0.388 -1.402 1.876", "H -0.859 1.204 -1.338", "H 2.543 2.790 -0.838", "H 1.161 -1.278 -1.516", "H -1.005 -2.039 -0.778", "H -3.147 0.854 -0.651", "H -2.113 1.196 0.470", "H 1.114 -2.049 1.856", "H -0.835 -1.692 0.796", "H -1.856 -0.800 -0.107", "H -0.473 -2.179 -2.877", "H 0.111 -1.335 2.806", "H 0.745 -0.054 1.263", "H 0.186 -3.320 -2.061"], "held point 1": ["O 0.140 1.285 -1.500", "Si 1.570 0.680 -1.028", "O 2.768 1.645 -1.580", "O 1.753 -0.770 -1.794", "O 1.731 0.532 0.585", "B -0.311 2.454 2.200", "F -1.047 1.405 2.510", "F -0.628 3.200 1.160", "F 0.733 2.768 2.942", "O -2.301 0.672 -0.398", "O -1.537 -1.756 0.167", "O -0.345 -2.517 -1.928", "O 0.378 -1.437 1.919", "H -0.710 1.063 -1.055", "H 2.857 2.542 -1.223", "H 2.569 -1.273 -1.643", "H -1.072 -2.085 -0.709", "H -3.018 0.723 -1.052", "H -2.597 1.211 0.355", "H 0.911 -2.238 2.056", "H -0.818 -1.663 0.874", "H -1.887 -0.824 -0.019", "H 0.427 -1.902 -1.991", "H 0.063 -1.181 2.802", "H 1.241 -0.169 1.079", "H -0.870 -2.365 -2.730"], "the products' complex": ["O -1.310 -1.351 1.696", "Si -0.497 -0.115 2.431", "O 0.895 -0.562 3.136", "O -0.159 0.920 1.206", "O -1.350 0.523 3.657", "B 1.983 1.609 -1.524", "F 2.328 2.723 -0.772", "F 0.803 1.862 -2.261", "F 3.002 1.207 -2.379", "O 0.960 -1.780 -1.663", "O -1.619 1.206 -1.052", "O -1.514 -1.360 -0.914", "O 1.737 0.472 -0.553", "H -1.732 -2.051 2.218", "H 1.611 -0.931 2.598", "H -0.847 1.142 0.529", "H -1.482 -1.460 0.091", "H -2.274 0.784 3.524", "H 1.105 -1.814 -2.624", "H 1.372 -2.585 -1.304", "H -0.905 1.560 -1.620", "H -2.430 1.690 -1.278", "H -1.632 -0.356 -1.073", "H -0.588 -1.594 -1.250", "H 1.056 0.665 0.165", "H 1.486 -0.405 -0.986"]}, "notes_on_the_results": {"doubts": ["The highest point of the climb is held point 1, and no saddle, so the barrier is only a rough one."]}, "run_times": ["search by a learned potential (OrbMol-v2) plus a model of solvation (26 atoms): 885 s on 32 vCPUs (AMD EPYC).", "convergence of saddles, with the descents to their ends, by B3LYP-D4 in C-PCM water, in PySCF, 4 runs (26 atoms): 630 to 1,242 s each on 8 vCPUs (AMD EPYC).", "relaxation of the lowest candidates by B3LYP-D4 in C-PCM water, in PySCF, 4 runs (26 atoms): 380 to 701 s each on 8 vCPUs (AMD EPYC, Intel Xeon).", "vibrations by B3LYP-D4 in C-PCM water, in PySCF, 8 runs (26 atoms): 542 to 1,011 s each on 16 vCPUs (AMD EPYC, Intel Xeon).", "def2-TZVPD single points in PySCF, in four functionals in SMD water, and in ωB97M-V also in C-PCM and a vacuum, 14 runs (2 to 26 atoms): 11 to 1,275 s each on 4 vCPUs (AMD EPYC, Intel Xeon).", "search by a learned potential (OrbMol-v2) plus a model of solvation, 5 runs (11 to 26 atoms): 91 to 1,613 s each on 16 vCPUs (AMD EPYC, Intel Xeon).", "relaxed scan of a bond by B3LYP-D4 in C-PCM water, in PySCF (26 atoms): 1,876 s on 8 vCPUs (Intel Xeon).", "relaxation of the lowest candidates by B3LYP-D4 in C-PCM water, in PySCF, 9 runs (2 to 15 atoms): 12 to 232 s each on 4 vCPUs (AMD EPYC, Intel Xeon).", "vibrations by B3LYP-D4 in C-PCM water, in PySCF, 5 runs (2 to 15 atoms): 7 to 311 s each on 4 vCPUs (AMD EPYC).", "search by a learned potential (OrbMol-v2) plus a model of solvation, 3 runs (2 to 9 atoms): 11 to 208 s each on 4 vCPUs (AMD EPYC)."]}